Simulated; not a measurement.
{"formula": "Ca2MoO4", "space_group": "Pbca", "property": "infrared spectrum", "method": {"name": "r²SCAN+U (U = 2.7 eV on Mo), from the harmonic vibrations at Γ and the Born charges, with those charges from Berry phases, and with the electronic permittivity in HSE06", "program": "dft", "known_error": "In our tests of r²SCAN on 200 measured infrared and Raman lines of 41 crystals, half of the frequencies were within 1.6% and nine in ten within 7%, soft ones worst, but no intensity was compared with a measurement; none of those tests was on a magnet."}, "notes": ["In our tests HSE06's electronic permittivity was 5% below the measured one in MnO, and 7 to 25% below PBEsol+U's in four oxides.", "By symmetry, the optical modes are 9Ag + 9B1g + 9B2g + 9B3g, seen in Raman spectra alone; 11B1u + 11B2u + 11B3u, seen in infrared spectra alone; and 12Au, seen in neither.", "Only a few kinds of bond are examined in naming a mode's motion, so it may also stretch others.", "The lines are at their harmonic, transverse frequencies. Stability away from Γ wasn't calculated. Intensities are areas, averaged over directions and for a mole of the formula as it's written. A relative one has the largest as 100, and is null where symmetry forbids the line. Brackets give the direction of the field that is absorbed. Only the main shares of the kinetic energy are given.", "The remaining notes are on the crystal's structure and ground state.", "The gap in r²SCAN+U may be too narrow, but a U on Mo or W can also open a gap in a crystal that is really a metal.", "r²SCAN+U can choose the wrong magnetic order, or give one to a crystal that really has none."], "caution": "Some of these results are doubtful; see the notes after them.", "values": {"infrared_active_lines": 33, "strongest_line_cm-1": 512, "its_intensity_km_per_mol": 1114, "total_intensity_km_per_mol": 7286, "highest_polar_longitudinal_frequency_cm-1": 720, "lines": [{"frequency_cm-1": 82, "symmetry": "B1u (∥ c)", "relative_intensity": 0, "raman_active": false, "kinetic_energy": "Mo 53%, O 24%, Ca 23%"}, {"frequency_cm-1": 87, "symmetry": "Au", "relative_intensity": null, "raman_active": false, "kinetic_energy": "Mo 57%, O 25%, Ca 19%"}, {"frequency_cm-1": 132, "symmetry": "Ag", "relative_intensity": null, "raman_active": true, "kinetic_energy": "Ca 81%, O 19%"}, {"frequency_cm-1": 134, "symmetry": "B1g", "relative_intensity": null, "raman_active": true, "kinetic_energy": "Ca 82%, O 18%"}, {"frequency_cm-1": 136, "symmetry": "Au", "relative_intensity": null, "raman_active": false, "kinetic_energy": "Ca 66%, Mo 25%"}, {"frequency_cm-1": 137, "symmetry": "B2u (∥ b)", "relative_intensity": 0, "raman_active": false, "kinetic_energy": "Ca 66%, Mo 23%"}, {"frequency_cm-1": 146, "symmetry": "B2u (∥ b)", "relative_intensity": 5, "raman_active": false, "kinetic_energy": "Mo 69%, O 28%"}, {"frequency_cm-1": 163, "symmetry": "B3u (∥ a)", "relative_intensity": 0, "raman_active": false, "kinetic_energy": "Ca 50%, Mo 38%"}, {"frequency_cm-1": 166, "symmetry": "Ag", "relative_intensity": null, "raman_active": true, "kinetic_energy": "O 54%, Ca 46%"}, {"frequency_cm-1": 175, "symmetry": "Au", "relative_intensity": null, "raman_active": false, "kinetic_energy": "Ca 49%, Mo 44%"}, {"frequency_cm-1": 181, "symmetry": "B3g", "relative_intensity": null, "raman_active": true, "kinetic_energy": "Ca 52%, O 48%"}, {"frequency_cm-1": 183, "symmetry": "B3u (∥ a)", "relative_intensity": 7, "raman_active": false, "kinetic_energy": "Ca 67%, Mo 24%"}, {"frequency_cm-1": 187, "symmetry": "B2g", "relative_intensity": null, "raman_active": true, "kinetic_energy": "Ca 89%"}, {"frequency_cm-1": 189, "symmetry": "B1u (∥ c)", "relative_intensity": 4, "raman_active": false, "kinetic_energy": "Ca 62%, Mo 30%"}, {"frequency_cm-1": 192, "symmetry": "B3g", "relative_intensity": null, "raman_active": true, "kinetic_energy": "Ca 53%, O 47%"}, {"frequency_cm-1": 202, "symmetry": "B3u (∥ a)", "relative_intensity": 0, "raman_active": false, "kinetic_energy": "Mo 51%, Ca 40%"}, {"frequency_cm-1": 209, "symmetry": "B2u (∥ b)", "relative_intensity": 7, "raman_active": false, "kinetic_energy": "Ca 68%, Mo 27%"}, {"frequency_cm-1": 209, "symmetry": "B2g", "relative_intensity": null, "raman_active": true, "kinetic_energy": "Ca 74%, O 26%"}, {"frequency_cm-1": 217, "symmetry": "B1u (∥ c)", "relative_intensity": 6, "raman_active": false, "kinetic_energy": "Ca 47%, Mo 39%"}, {"frequency_cm-1": 218, "symmetry": "B2g", "relative_intensity": null, "raman_active": true, "kinetic_energy": "Ca 56%, O 44%"}, {"frequency_cm-1": 224, "symmetry": "Au", "relative_intensity": null, "raman_active": false, "kinetic_energy": "Ca 72%, Mo 18%"}, {"frequency_cm-1": 227, "symmetry": "Ag", "relative_intensity": null, "raman_active": true, "kinetic_energy": "Ca 50%, O 50%"}, {"frequency_cm-1": 227, "symmetry": "B1g", "relative_intensity": null, "raman_active": true, "kinetic_energy": "O 81%, Ca 19%"}, {"frequency_cm-1": 235, "symmetry": "B2u (∥ b)", "relative_intensity": 12, "raman_active": false, "kinetic_energy": "O 52%, Ca 26%, Mo 22%"}, {"frequency_cm-1": 235, "symmetry": "B1u (∥ c)", "relative_intensity": 8, "raman_active": false, "kinetic_energy": "Ca 70%, O 22%"}, {"frequency_cm-1": 240, "symmetry": "Ag", "relative_intensity": null, "raman_active": true, "kinetic_energy": "O 67%, Ca 33%"}, {"frequency_cm-1": 241, "symmetry": "B3u (∥ a)", "relative_intensity": 23, "raman_active": false, "kinetic_energy": "Ca 41%, Mo 36%, O 23%"}, {"frequency_cm-1": 244, "symmetry": "Au", "relative_intensity": null, "raman_active": false, "kinetic_energy": "Mo 36%, Ca 36%, O 28%"}, {"frequency_cm-1": 248, "symmetry": "B3g", "relative_intensity": null, "raman_active": true, "kinetic_energy": "Ca 81%, O 19%"}, {"frequency_cm-1": 248, "symmetry": "B1g", "relative_intensity": null, "raman_active": true, "kinetic_energy": "Ca 89%"}, {"frequency_cm-1": 256, "symmetry": "B1g", "relative_intensity": null, "raman_active": true, "kinetic_energy": "Ca 86%"}, {"frequency_cm-1": 260, "symmetry": "B2g", "relative_intensity": null, "raman_active": true, "kinetic_energy": "Ca 69%, O 31%"}, {"frequency_cm-1": 261, "symmetry": "B3g", "relative_intensity": null, "raman_active": true, "kinetic_energy": "Ca 72%, O 28%"}, {"frequency_cm-1": 267, "symmetry": "B1u (∥ c)", "relative_intensity": 9, "raman_active": false, "kinetic_energy": "O 70%, Mo 20%"}, {"frequency_cm-1": 268, "symmetry": "B2u (∥ b)", "relative_intensity": 43, "raman_active": false, "kinetic_energy": "Ca 64%, O 35%"}, {"frequency_cm-1": 276, "symmetry": "B3u (∥ a)", "relative_intensity": 13, "raman_active": false, "kinetic_energy": "O 55%, Mo 32%"}, {"frequency_cm-1": 286, "symmetry": "Au", "relative_intensity": null, "raman_active": false, "kinetic_energy": "O 55%, Ca 26%, Mo 18%"}, {"frequency_cm-1": 288, "symmetry": "B3u (∥ a)", "relative_intensity": 2, "raman_active": false, "kinetic_energy": "O 93%"}, {"frequency_cm-1": 293, "symmetry": "B3g", "relative_intensity": null, "raman_active": true, "kinetic_energy": "O 82%, Ca 18%"}, {"frequency_cm-1": 297, "symmetry": "Au", "relative_intensity": null, "raman_active": false, "kinetic_energy": "O 92%"}, {"frequency_cm-1": 309, "symmetry": "Ag", "relative_intensity": null, "raman_active": true, "kinetic_energy": "O 61%, Ca 39%"}, {"frequency_cm-1": 312, "symmetry": "B2u (∥ b)", "relative_intensity": 18, "raman_active": false, "kinetic_energy": "Mo 51%, Ca 26%, O 24%"}, {"frequency_cm-1": 325, "symmetry": "Ag", "relative_intensity": null, "raman_active": true, "kinetic_energy": "O 53%, Ca 47%"}, {"frequency_cm-1": 326, "symmetry": "B1u (∥ c)", "relative_intensity": 2, "raman_active": false, "kinetic_energy": "O 37%, Ca 33%, Mo 30%"}, {"frequency_cm-1": 327, "symmetry": "Au", "relative_intensity": null, "raman_active": false, "kinetic_energy": "Mo 50%, O 32%, Ca 18%"}, {"frequency_cm-1": 329, "symmetry": "B1g", "relative_intensity": null, "raman_active": true, "kinetic_energy": "O 82%, Ca 18%"}, {"frequency_cm-1": 332, "symmetry": "B3g", "relative_intensity": null, "raman_active": true, "kinetic_energy": "O 89%"}, {"frequency_cm-1": 334, "symmetry": "B2u (∥ b)", "relative_intensity": 22, "raman_active": false, "kinetic_energy": "O 83%"}, {"frequency_cm-1": 339, "symmetry": "B3u (∥ a)", "relative_intensity": 34, "raman_active": false, "kinetic_energy": "O 47%, Ca 32%, Mo 21%"}, {"frequency_cm-1": 345, "symmetry": "B2g", "relative_intensity": null, "raman_active": true, "kinetic_energy": "O 94%"}, {"frequency_cm-1": 350, "symmetry": "B1u (∥ c)", "relative_intensity": 0, "raman_active": false, "kinetic_energy": "O 67%, Mo 25%"}, {"frequency_cm-1": 377, "symmetry": "B2u (∥ b)", "relative_intensity": 24, "raman_active": false, "kinetic_energy": "O 70%, Mo 28%"}, {"frequency_cm-1": 379, "symmetry": "B3u (∥ a)", "relative_intensity": 53, "raman_active": false, "kinetic_energy": "O 77%, Mo 15%"}, {"frequency_cm-1": 381, "symmetry": "B2g", "relative_intensity": null, "raman_active": true, "kinetic_energy": "O 95%"}, {"frequency_cm-1": 389, "symmetry": "Au", "relative_intensity": null, "raman_active": false, "kinetic_energy": "O 73%, Mo 21%"}, {"frequency_cm-1": 392, "symmetry": "B1u (∥ c)", "relative_intensity": 55, "raman_active": false, "kinetic_energy": "O 71%, Mo 27%"}, {"frequency_cm-1": 393, "symmetry": "Ag", "relative_intensity": null, "raman_active": true, "kinetic_energy": "O 96%"}, {"frequency_cm-1": 394, "symmetry": "Au", "relative_intensity": null, "raman_active": false, "kinetic_energy": "O 85%"}, {"frequency_cm-1": 397, "symmetry": "B1g", "relative_intensity": null, "raman_active": true, "kinetic_energy": "O 98%"}, {"frequency_cm-1": 412, "symmetry": "B3u (∥ a)", "relative_intensity": 0, "raman_active": false, "kinetic_energy": "O 64%, Mo 24%"}, {"frequency_cm-1": 417, "symmetry": "B3g", "relative_intensity": null, "raman_active": true, "kinetic_energy": "O 96%"}, {"frequency_cm-1": 417, "symmetry": "B2g", "relative_intensity": null, "raman_active": true, "kinetic_energy": "O 99%"}, {"frequency_cm-1": 422, "symmetry": "B1g", "relative_intensity": null, "raman_active": true, "kinetic_energy": "O 99%"}, {"frequency_cm-1": 429, "symmetry": "B1u (∥ c)", "relative_intensity": 23, "raman_active": false, "kinetic_energy": "O 74%, Mo 17%"}, {"frequency_cm-1": 437, "symmetry": "B2u (∥ b)", "relative_intensity": 0, "raman_active": false, "kinetic_energy": "O 90%"}, {"frequency_cm-1": 489, "symmetry": "B1u (∥ c)", "relative_intensity": 93, "raman_active": false, "kinetic_energy": "O 93%", "motion": "stretches Mo–O"}, {"frequency_cm-1": 491, "symmetry": "Au", "relative_intensity": null, "raman_active": false, "kinetic_energy": "O 88%", "motion": "stretches Mo–O"}, {"frequency_cm-1": 506, "symmetry": "B3u (∥ a)", "relative_intensity": 27, "raman_active": false, "kinetic_energy": "O 91%", "motion": "stretches Mo–O"}, {"frequency_cm-1": 512, "symmetry": "B2u (∥ b)", "relative_intensity": 100, "raman_active": false, "kinetic_energy": "O 94%", "motion": "stretches Mo–O"}, {"frequency_cm-1": 520, "symmetry": "B1u (∥ c)", "relative_intensity": 18, "raman_active": false, "kinetic_energy": "O 94%", "motion": "stretches Mo–O"}, {"frequency_cm-1": 524, "symmetry": "Au", "relative_intensity": null, "raman_active": false, "kinetic_energy": "O 96%", "motion": "stretches Mo–O"}, {"frequency_cm-1": 533, "symmetry": "B3u (∥ a)", "relative_intensity": 47, "raman_active": false, "kinetic_energy": "O 94%", "motion": "stretches Mo–O"}, {"frequency_cm-1": 542, "symmetry": "B2g", "relative_intensity": null, "raman_active": true, "kinetic_energy": "O 99%", "motion": "stretches Mo–O"}, {"frequency_cm-1": 556, "symmetry": "B1g", "relative_intensity": null, "raman_active": true, "kinetic_energy": "O 99%", "motion": "stretches Mo–O"}, {"frequency_cm-1": 596, "symmetry": "Ag", "relative_intensity": null, "raman_active": true, "kinetic_energy": "O 100%", "motion": "stretches Mo–O"}, {"frequency_cm-1": 615, "symmetry": "B3g", "relative_intensity": null, "raman_active": true, "kinetic_energy": "O 99%", "motion": "stretches Mo–O"}, {"frequency_cm-1": 643, "symmetry": "B2u (∥ b)", "relative_intensity": 1, "raman_active": false, "kinetic_energy": "O 80%, Mo 18%", "motion": "stretches Mo–O"}, {"frequency_cm-1": 648, "symmetry": "Ag", "relative_intensity": null, "raman_active": true, "kinetic_energy": "O 100%", "motion": "stretches Mo–O"}, {"frequency_cm-1": 697, "symmetry": "B3g", "relative_intensity": null, "raman_active": true, "kinetic_energy": "O 92%", "motion": "stretches Mo–O"}, {"frequency_cm-1": 740, "symmetry": "B2g", "relative_intensity": null, "raman_active": true, "kinetic_energy": "O 100%", "motion": "stretches Mo–O"}, {"frequency_cm-1": 740, "symmetry": "B1g", "relative_intensity": null, "raman_active": true, "kinetic_energy": "O 100%", "motion": "stretches Mo–O"}]}, "structure": {"cell": {"a": 5.575, "b": 5.692, "c": 11.647}, "sites": [["Ca", "8c", 0.0089, 0.0553, 0.35], ["Mo", "4a", 0, 0, 0], ["O", "8c", 0.0875, 0.0356, 0.8334], ["O", "8c", 0.1971, 0.2103, 0.5333]], "relaxed_in": "r²SCAN+U (U = 2.7 eV on Mo)", "starting_structure": "a calculated one from the Alexandria database"}, "ground_state": {"method": "r²SCAN+U", "program": "dft", "energy_above_hull_meV_per_atom": 22, "magnetic_order": "antiferromagnetic"}, "notes_on_the_results": {"notes": ["The second strongest line, at 489 cm⁻¹, is 93% as strong as the strongest, so a small error could make them change places.", "The Born charges, as means over directions and each element's atoms, are 2.46 for Ca, 5.05 for Mo and −2.49 for O. A line's dipole needn't follow from the mean Born charges, since their principal values run from 4.18 to 6.11 for Mo and from −4.61 to −1.39 for O."]}, "run_times": {"this_property": ["r²SCAN+U finite-difference Γ-point phonons with their ground state (28 atoms, 48 k-points, spin-polarised): 28 min on 16 vCPUs (Intel Xeon).", "r²SCAN+U single point with Berry-phase polarisation, 22 runs (28 atoms, 90 k-points, spin-polarised): 14 to 95 s each on 16 vCPUs, summing to 24 min.", "HSE06 single point (28 atoms, 18 k-points, spin-polarised): 5.3 min on 16 vCPUs (Intel Xeon).", "HSE06 DFPT permittivity and Born charges with their ground state (28 atoms, 18 k-points, further k-points of its own for the field's response, spin-polarised): 10 min on 32 vCPUs (Intel Xeon).", "Together these used 20 vCPU-hours."]}}